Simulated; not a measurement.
{"formula": "InMo2O7F", "space_group": "P2/c", "property": "spin–orbit splittings at the band edges", "method": {"name": "r²SCAN with spin–orbit coupling", "program": "dft", "known_error": "In our tests on 11 semiconductors with no atom heavier than tellurium, r²SCAN's split-off energies were typically 5% under the measured ones (in Carrier and Wei, arXiv:cond-mat/0403409), while its gaps are usually too narrow, and its spin splittings have had only one test against measurement (Sakano et al., arXiv:1205.3005)."}, "notes": ["The bands, and so the gap, were made self-consistent with spin–orbit coupling, with no atom moved.", "The crystal has an inversion, which with time reversal keeps every level twofold, so no band's spins are split.", "Coordinates of k are in the reciprocal axes of the conventional cell.", "The remaining notes are on the crystal's structure and ground state.", "The gap in r²SCAN is typically 20 to 30% too narrow, by our tests."], "values": {"r²SCAN_gap_without_the_coupling_eV": 2.85, "r²SCAN_gap_with_the_coupling_eV": 2.85, "valence_top_at": "near k = (0.5, 0.33, 0)", "conduction_bottom_at": "zone-boundary point k = (0, 0.5, 0)", "valence_spin_splitting_meV": 0, "valence_spin_splitting_coefficient_α_eV_Å": 0, "conduction_spin_splitting_meV": 0, "conduction_spin_splitting_coefficient_α_eV_Å": 0}, "structure": {"cell": {"a": 4.138, "b": 6.387, "c": 11.281, "beta": 90.42}, "sites": [["In", "2e", 0, 0.2086, 0.25], ["Mo", "4g", 0.0946, 0.3226, 0.5934], ["O", "2e", 0, 0.5592, 0.25], ["O", "4g", 0.0018, 0.3489, 0.0675], ["O", "4g", 0.0142, 0.0637, 0.6311], ["O", "4g", 0.4934, 0.3356, 0.9038], ["F", "2f", 0.5, 0.2079, 0.25]], "relaxed_in": "r²SCAN", "starting_structure": "a guess, made by putting other elements into another crystal's structure, and relaxing or resizing it with learned potentials"}, "ground_state": {"method": "r²SCAN", "program": "dft", "energy_above_hull_meV_per_atom": 0, "magnetic_order": "none"}, "notes_on_the_results": {"notes": ["Without the coupling, neither edge is a threefold level that lies clear of the other bands, so no split-off energy is given."]}, "run_times": {"this_property": ["r²SCAN+SOC single point with band energies (22 atoms, 30 k-points, with a search for the band edges over many further k-points): 20 s on 16 vCPUs (AMD EPYC)."]}}